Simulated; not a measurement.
{"formula": "MgNb3Co8", "space_group": "P3m1", "property": "magnetic ground state among collinear orders", "method": {"name": "r²SCAN", "program": "dft", "known_error": "On metals of V to Ni other than oxides and halides in our tests, it told rightly whether a magnet has a net moment or is an antiferromagnet in 82 of 96, made strong magnets' net moments 14% too large on average, and gave moments to 13 of 22 that have no magnetic order. Its competing phases and elements may have used any of our builds. Put on one zero, their energies agreed within 0.13 meV per atom in nine of ten, but about one magnetic run in fifty ended in another state."}, "notes": ["The moments are spins alone, and a site's is that within a sphere whose radius is about 0.4 of its atom's shortest bond.", "A label such as Nb1 counts that element's sites, in the structure's order.", "Moments that are too large can reverse the polarisation's sign, as they do in iron.", "r²SCAN puts the magnetic metals Cr, Fe and Co too low in energy beside many of their compounds, so one that has been made can seem unstable, most of all where that element is among its competing phases.", "In our tests r²SCAN made most magnetic metals' net moments too large, a few by over half. A weak moment can be several times too large, and even a large one may not be real."], "caution": "Some of these results are doubtful; see the notes after them.", "structure": {"cell": {"a": 4.788, "c": 7.867}, "sites": [["Mg", "1a", 0, 0, 0], ["Nb", "1a", 0, 0, 0.3796], ["Nb", "1b", "1/3", "2/3", 0.4979], ["Nb", "1b", "1/3", "2/3", 0.8707], ["Co", "1c", "2/3", "1/3", 0.4377], ["Co", "1c", "2/3", "1/3", 0.9386], ["Co", "3d", 0.4973, 0.5027, 0.1871], ["Co", "3d", 0.8359, 0.1641, 0.6891]], "relaxed_in": "r²SCAN", "starting_structure": "a calculated one from the Alexandria database"}, "values": {"magnetic_order": "ferromagnetic", "kind_of_order_is_decided_in_this_method": true, "net_moment_μB_per_formula_unit": 13.53, "magnetisation_T": 1.01, "site_moments_μB": {"Mg": -0.06, "Nb1": 0.17, "Nb2": 0.41, "Nb3": -0.21, "Co1": 1.81, "Co2": 1.7, "Co3": 1.81, "Co4": 1.76}, "spin_polarisation_at_fermi_level_percent": -46, "list_of_orders": [{"order": "parallel spins", "energy_meV_per_magnetic_atom": 0}, {"order": "spins opposed in all of the Co2–Co4 pairs at 2.41 Å, none of the Co1–Co3 pairs at 2.42 Å and none of the Co1–Co4 pairs at 2.42 Å", "energy_meV_per_magnetic_atom": 22}, {"order": "spins opposed in none of the Co2–Co4 pairs at 2.41 Å, none of the Co1–Co3 pairs at 2.42 Å and all of the Co1–Co4 pairs at 2.42 Å", "energy_meV_per_magnetic_atom": 26}]}, "ground_state": {"method": "r²SCAN", "program": "dft", "energy_above_hull_meV_per_atom": 18}, "notes_on_the_results": {"notes": ["By their coarse meshes of k-points, the list's energies can be several meV off.", "The polarisation is averaged over about 0.1 eV, and is negative since it favours the minority spin.", "This is the lowest state found from 20 collinear starts. The list's distances and energies, per Co, are from rougher runs with fewer k-points, on the structure relaxed from parallel spins. With the two compared states relaxed and with the full k-points, the best other state lies 12.8 meV per Co higher. The list leaves out further states, from +39 up."]}}